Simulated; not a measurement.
{"material": "amorphous C₅₉H₃₂Si₉ at 2.151 g/cm³", "family": "covalent amorphous films", "design": {"base": "C", "second": "H", "second_percent": 32, "third": "Si", "third_percent": 9, "fourth": null, "fourth_percent": 0, "packing": 84}, "nominal_atomic_percent": {"C": 59.0, "H": 32.0, "Si": 9.0}, "method": "One cell of this glass, which learned potentials quenched from the melt and DFT then relaxed. One cell's values scatter about the glass's. Springs hindered gas molecules from forming while it was hot, and where there is Si they also hinder any O from bonding to C or H. The density is an input. So fast a quench leaves far more dangling bonds than a real film has, and the composition may really crystallise or unmix. VASP then calculated the cells in r²SCAN+rVV10 at one k-point, without spin. A cell counts as relaxed if no force is over 0.15 eV/Å. A learned potential proposes how the ions follow a strain or a field, and directions in which it slides are pinned. That can leave one cell's modulus a fifth too high. The moduli are Voigt's averages, an upper bound. Neighbours are counted within 0.4 Å of the sum of their covalent radii but not across four-membered rings, and their means are over the atoms other than hydrogen. The mean bond length averages each kind of bond's median, and leaves out bonds to hydrogen. The formation energy is from the elements' crystals and molecules, whose runs had their own cutoff and k-meshes, with no correction. The electrons' responses are plain r²SCAN's. The spectrum is of independent electrons on a finer mesh, with the empty bands raised by HSE06's shift. The index is at 633 nm, from ε∞ in a finite field, with that spectrum's dispersion. A defect's absorption can pull a cell's index below √ε∞.", "check_against_measurements": {"summary": "Against measurements on deposited films, at their measured densities, this method's mean error, and its root-mean-square error in a change, were: Young's modulus 15% high and 31% (9 cases, and 4 with no value); index 31% high and 76% (10 cases, and 7 with no value); dielectric constant κ 4% low and 23% (13 cases, and 1 with no value). Over amorphous materials of all sorts, they were 1% high and 2% for 50 bond lengths, and 1% high and 13% for 53 coordination numbers. The index did no better than predicting no change. No formation energy or thermal conductivity was compared.", "properties": {"Young's modulus": {"bar": "missed, with an error in a change of 31%, against a bar of 22% and 143% for predicting no change", "least_change_taken_as_resolved": "37%"}, "dielectric constant κ": {"bar": "missed, with an error in a change of 23%, against a bar of 15% and 40% for predicting no change", "least_change_taken_as_resolved": "27%"}, "mean bond length": {"bar": "missed, with an error in a change of 2.7% among films, against a bar of 2% and 22% for predicting no change", "least_change_taken_as_resolved": "4%"}, "mean coordination number": {"bar": "missed, with an error in a change of 13% (15% among films), against a bar of 10% and 69% for predicting no change", "least_change_taken_as_resolved": "17%"}}, "failed": {"refractive index": "an error in a change of 76%, against a bar of 3.5% and 18% for predicting no change"}}, "atoms_in_the_cell": {"C": 77, "H": 42, "Si": 12}, "density_g_per_cm3": 2.151, "youngs_modulus_gpa": 166.707, "mean_coordination": 3.528, "mean_bond_length_angstrom": 1.627, "formation_energy_ev_per_atom": 0.244, "pressure_gpa": 5.984, "bulk_modulus_gpa": 114.499, "shear_modulus_gpa": 66.294, "hse06_gap_between_levels_at_gamma_ev": 0.377, "failures": ["It gave no response to a field. Its gap in r²SCAN is under 0.25 eV, which is too narrow for a finite field."], "structure_from_the_learned_potential": {"cubic_cell_side_angstrom": 10.023, "positions_angstrom": {"C": [[0.215, 3.431, 5.053], [2.8, 3.0, 9.749], [4.648, 3.546, 5.929], [0.179, 9.663, 8.658], [1.207, 3.48, 7.33], [2.964, 6.211, 3.566], [1.828, 8.221, 4.461], [7.622, 4.968, 4.59], [8.178, 1.893, 1.524], [6.15, 0.181, 5.212], [1.491, 7.459, 2.14], [1.9, 8.402, 6.94], [0.453, 5.525, 6.148], [7.502, 2.189, 7.92], [2.68, 3.371, 7.303], [8.967, 2.256, 7.942], [9.394, 7.534, 6.078], [5.448, 8.698, 2.683], [9.4, 0.413, 9.499], [2.433, 5.29, 1.254], [0.536, 7.643, 7.267], [3.945, 6.309, 4.551], [9.79, 4.055, 3.862], [0.319, 1.968, 5.108], [3.327, 1.908, 3.158], [8.07, 0.531, 1.51], [6.077, 5.514, 8.366], [5.573, 2.229, 9.365], [7.442, 5.231, 8.986], [6.549, 6.059, 4.707], [1.866, 6.676, 0.95], [9.732, 6.236, 5.258], [5.254, 9.273, 8.192], [7.791, 9.735, 2.739], [7.322, 8.231, 7.289], [0.549, 5.442, 8.641], [4.338, 0.844, 3.415], [9.024, 5.385, 4.099], [4.944, 1.909, 0.672], [2.477, 1.714, 1.899], [5.201, 5.509, 4.282], [0.729, 4.134, 8.626], [5.597, 6.903, 8.534], [5.113, 3.967, 4.598], [6.969, 2.16, 9.218], [2.913, 5.067, 2.682], [5.401, 2.917, 6.972], [3.127, 4.523, 0.154], [0.631, 4.149, 6.13], [4.666, 0.503, 4.832], [8.13, 7.281, 6.811], [8.138, 2.45, 0.161], [3.405, 2.934, 8.392], [1.135, 2.596, 1.799], [7.355, 7.885, 1.242], [9.43, 1.218, 4.163], [9.985, 8.295, 8.534], [2.721, 7.589, 0.091], [6.868, 8.652, 2.253], [5.296, 0.579, 1.166], [3.647, 7.117, 5.665], [2.019, 7.279, 3.385], [4.781, 2.641, 8.238], [8.424, 8.415, 0.397], [0.923, 6.196, 7.391], [9.388, 1.903, 9.38], [3.311, 3.716, 6.127], [9.942, 9.864, 3.855], [1.105, 9.401, 4.465], [2.527, 7.943, 5.673], [6.091, 8.047, 8.031], [9.039, 9.089, 3.201], [8.524, 9.814, 0.368], [6.757, 2.618, 6.861], [3.363, 1.918, 0.603], [9.253, 7.683, 9.566], [4.944, 0.088, 2.4]], "H": [[6.756, 7.073, 0.842], [4.259, 7.044, 6.558], [2.714, 4.154, 5.34], [2.81, 0.489, 8.426], [3.192, 1.003, 0.032], [5.817, 9.94, 0.492], [9.331, 8.459, 5.521], [2.697, 1.952, 4.049], [2.218, 8.541, 9.954], [2.022, 6.124, 7.371], [3.672, 7.791, 0.583], [2.564, 8.049, 7.732], [2.152, 0.67, 1.897], [4.077, 9.647, 5.132], [5.286, 8.433, 3.724], [4.67, 9.449, 7.286], [7.621, 9.261, 7.133], [4.858, 7.985, 2.102], [4.313, 1.313, 5.464], [5.272, 5.547, 3.176], [2.989, 5.085, 9.256], [7.814, 4.596, 5.604], [4.206, 4.537, 0.355], [4.696, 7.001, 9.109], [7.927, 6.243, 6.997], [1.451, 0.022, 5.253], [0.932, 8.37, 1.958], [8.058, 4.671, 8.283], [1.346, 1.714, 4.815], [5.867, 0.131, 8.35], [6.252, 0.44, 6.254], [9.104, 3.343, 7.845], [4.555, 9.181, 9.017], [6.816, 6.907, 4.073], [9.171, 8.027, 3.074], [7.962, 6.18, 9.097], [7.306, 2.814, 5.952], [6.138, 5.27, 7.304], [6.344, 9.133, 5.148], [6.48, 6.436, 5.717], [5.318, 4.847, 8.755], [2.921, 7.14, 9.148]], "Si": [[9.496, 2.432, 2.728], [0.413, 1.8, 6.928], [5.827, 3.372, 1.686], [9.051, 5.494, 2.044], [1.114, 4.363, 2.363], [6.73, 3.338, 3.847], [0.907, 2.878, 9.963], [1.64, 0.094, 7.639], [0.156, 6.275, 0.207], [7.45, 1.037, 4.136], [4.077, 3.65, 3.101], [7.621, 4.289, 0.564]]}}, "structure_relaxed_by_dft": {"cubic_cell_side_angstrom": 10.023, "positions_angstrom": {"C": [[0.188, 3.414, 5.103], [2.824, 3.013, 9.753], [4.653, 3.525, 5.921], [0.198, 9.677, 8.692], [1.218, 3.48, 7.372], [2.942, 6.197, 3.59], [1.859, 8.248, 4.464], [7.616, 4.986, 4.607], [8.175, 1.89, 1.542], [6.136, 0.174, 5.219], [1.545, 7.478, 2.149], [1.921, 8.418, 6.96], [0.47, 5.522, 6.164], [7.505, 2.192, 7.924], [2.691, 3.391, 7.318], [8.973, 2.26, 7.968], [9.425, 7.554, 6.093], [5.424, 8.671, 2.693], [9.385, 0.422, 9.517], [2.385, 5.28, 1.226], [0.561, 7.652, 7.277], [3.945, 6.31, 4.531], [9.765, 4.026, 3.906], [0.318, 1.949, 5.14], [3.34, 1.911, 3.16], [8.042, 0.528, 1.521], [6.076, 5.51, 8.309], [5.579, 2.214, 9.367], [7.44, 5.237, 8.938], [6.545, 6.078, 4.711], [1.897, 6.69, 0.976], [9.752, 6.244, 5.271], [5.206, 9.274, 8.156], [7.788, 9.724, 2.748], [7.328, 8.282, 7.285], [0.573, 5.46, 8.661], [4.316, 0.832, 3.426], [9.009, 5.37, 4.128], [4.951, 1.918, 0.691], [2.472, 1.709, 1.905], [5.208, 5.504, 4.278], [0.738, 4.146, 8.661], [5.586, 6.901, 8.454], [5.126, 3.955, 4.589], [6.971, 2.155, 9.225], [2.823, 5.024, 2.721], [5.406, 2.894, 6.96], [3.135, 4.543, 0.141], [0.619, 4.139, 6.166], [4.651, 0.48, 4.841], [8.135, 7.333, 6.8], [8.133, 2.458, 0.175], [3.423, 2.932, 8.396], [1.132, 2.584, 1.809], [7.323, 7.885, 1.239], [9.416, 1.202, 4.2], [9.983, 8.322, 8.531], [2.759, 7.574, 0.095], [6.853, 8.633, 2.271], [5.265, 0.566, 1.17], [3.653, 7.122, 5.67], [2.01, 7.272, 3.419], [4.79, 2.624, 8.236], [8.392, 8.424, 0.378], [0.952, 6.198, 7.403], [9.381, 1.911, 9.404], [3.314, 3.708, 6.125], [9.947, 9.858, 3.845], [1.13, 9.419, 4.455], [2.573, 7.98, 5.689], [6.081, 8.069, 7.997], [9.075, 9.085, 3.165], [8.467, 9.825, 0.344], [6.767, 2.584, 6.849], [3.365, 1.92, 0.613], [9.214, 7.7, 9.536], [4.919, 0.06, 2.401]], "H": [[6.697, 7.101, 0.815], [4.231, 6.962, 6.577], [2.711, 4.132, 5.331], [2.824, 0.486, 8.489], [3.191, 1.011, 0.028], [5.784, 9.925, 0.489], [9.385, 8.484, 5.535], [2.735, 2.022, 4.069], [2.306, 8.561, 9.987], [2.056, 6.118, 7.38], [3.744, 7.717, 0.553], [2.589, 8.06, 7.749], [2.166, 0.653, 1.911], [4.07, 9.598, 5.102], [5.256, 8.416, 3.738], [4.616, 9.439, 7.248], [7.63, 9.321, 7.156], [4.838, 7.947, 2.115], [4.268, 1.263, 5.495], [5.291, 5.54, 3.169], [3.03, 5.101, 9.234], [7.772, 4.575, 5.622], [4.216, 4.566, 0.367], [4.641, 6.98, 8.964], [7.903, 6.294, 6.971], [1.423, 0.018, 5.286], [1.042, 8.418, 1.933], [8.064, 4.679, 8.239], [1.345, 1.701, 4.823], [5.789, 0.154, 8.324], [6.239, 0.437, 6.263], [9.123, 3.347, 7.891], [4.501, 9.154, 8.977], [6.826, 6.924, 4.075], [9.26, 8.045, 2.938], [7.962, 6.19, 9.055], [7.296, 2.719, 5.915], [6.13, 5.254, 7.247], [6.338, 9.122, 5.164], [6.449, 6.463, 5.72], [5.316, 4.845, 8.709], [2.897, 7.12, 9.14]], "Si": [[9.49, 2.436, 2.763], [0.424, 1.81, 6.955], [5.82, 3.412, 1.677], [9.11, 5.473, 2.042], [1.104, 4.35, 2.425], [6.754, 3.336, 3.825], [0.918, 2.872, 9.979], [1.666, 0.114, 7.666], [0.145, 6.325, 0.19], [7.459, 1.025, 4.152], [4.067, 3.682, 3.081], [7.624, 4.323, 0.539]]}}, "run_times": ["melt and quenches on learned NEPs in LAMMPS, and an anneal on PET-MAD-S 1.6, 6 runs (130 to 132 atoms): 8,474 to 9,779 s each on 4 vCPUs (AMD EPYC).", "r²SCAN+rVV10 relaxation in VASP, 6 runs (130 to 132 atoms): 401 to 1,259 s each on 16 vCPUs (AMD EPYC, Intel Xeon).", "r²SCAN response to a field in VASP (131 atoms): 1,426 s on 16 vCPUs (AMD EPYC).", "r²SCAN+rVV10 force constants in VASP (131 atoms): 632 s on 16 vCPUs (AMD EPYC).", "r²SCAN+rVV10 elastic constants in VASP, 6 runs (130 to 132 atoms): 602 to 1,091 s each on 16 vCPUs (AMD EPYC, Intel Xeon).", "HSE06 levels in VASP, 4 runs (130 to 132 atoms): 76 to 136 s each on 16 vCPUs (AMD EPYC, Intel Xeon).", "r²SCAN optical spectrum in VASP, 4 runs (130 to 132 atoms): 364 to 419 s each on 16 vCPUs (AMD EPYC).", "r²SCAN response to a field in VASP, with no result, 3 runs: 76 to 4,719 s each on 16 vCPUs (AMD EPYC)."]}